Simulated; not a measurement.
{"defect": "a dangling bond on Ga, backed by two Sb and one O", "passivant": "H", "place": "0.0 Å into the GaSb from interface 1, the upper cation-terminated (001) face of GaSb under Al₂O₃", "stack": "Al₂O₃ on Ga-terminated GaSb(001)", "model": "The clean cell has 256 atoms and is 12.3 × 12.3 Å in the plane. It repeats 16 Å of GaSb and 12 Å of amorphous Al₂O₃, with no vacuum. The cell is a periodic stack of 16 Å of GaSb(001), at its own r²SCAN lattice in the plane, and 12 Å of amorphous Al₂O₃, of about 3.1 g/cm³. The channel's two faces have 34 Ga–O and 3 Ga–H bonds. Three of the crystal's own bonds beside them have opened. The film has just enough oxygen to close every shell. The learned potentials NEP89 and PET-MAD melted the film and cooled it over about 110 ps, with restraints that kept the faces' chosen bonds, the layers and a small dipole, and kept it from crystallising. It was chosen from several such quenches for a clean gap and a weak field in the channel, in r²SCAN. r²SCAN made and undid 12 defects in it, to let it settle, and relaxed its atoms and its period. A real interface has many local structures, and this is only one model.", "method": "Plane-wave PAW DFT in our DFT code, with waves that fade out about a cutoff of 510 eV and end at 561, the one k-point (¼, ¼, ¼) and 0.01 eV of Gaussian smearing. The meta-GGA r²SCAN and the screened hybrid HSE06 each relaxed all the atoms, at a fixed lattice. The learned potential PET-MAD, which knows no charge, relaxed 9 starts of the bare defect and 13 with the passivant, and proposed their forms. Rough neutral single points, and then the relaxed states' orbitals, suggested which charges could be stable with the Fermi level between about -1.6 and 2.3 eV on HSE06's scale below. No charge past ±4 was tried, nor past ±2 in a cell that differs from the clean one only by an O atom or an added H. r²SCAN relaxed the likeliest forms, and any that were built by rule, with the charge +1, 0 or −1 when bare and 0 with the passivant. In each charge that the passivated one held, it also relaxed any new form among the lowest two that another learned potential found from those forms and 32 or more distortions. HSE06 relaxed the lowest of them, and further starts. Each charge's lowest state was then solved again with a free spin and a search for lower electronic states. A charge counts only if it stays at the defect, and its periodic images are removed by this study's own solution of Komsa and Pasquarello's model for layered dielectrics. The single points are only of the charges that HSE06 holds. So small a cell can't show a shallow level. A layer's band edges are calculated apart, in the same functional on a k-mesh, and lined up by the potential at its inner atoms. They are the bulk material's, and lack a thin layer's confinement, though a monolayer's are those of the lone sheet. A crystal's have r²SCAN's shift from spin–orbit coupling, which nothing else has, and a glass's lie in the tails of its bands. No energy has vibrations or temperature.", "known_errors": "Against 10 measured activation energies of H₂'s reaction with dangling bonds and of the H's loss, with zero-point terms, HSE06 was 0.35 eV off on average (16% of their size). That missed our marks, but beat predicting no change between like cases. The others' mean misses were: HISS 0.36 eV (17%), r²SCAN 0.39 eV (18%). At the Si and Ge of a channel, its barriers counted from H₂ in the gas were on average 0.33 eV too low (21%), and its energies to free an H atom 0.48 eV too high (18%). Some of the measured barriers count from H₂ dissolved in the oxide, which could move that first error by 0.1 eV (6%) either way. Those are all in Si, SiGe, SiC or SiO₂, and no other material's, passivant's or step's energy was checked. r²SCAN's anharmonic X–H stretches were on average 2.6% from 12 measured ones, some of them on free surfaces. That failed our check, as it did no better between like cases than predicting no change. Against 10 measured levels of dangling bonds at Si and SiC under SiO₂, HSE06 was 0.58 eV off on average (28% of the gap). That failed our check, as it did no better between like cases than predicting no change. On Si its +1/0 levels were on average 0.31 eV too low (28%), and its 0/−1 levels 0.13 eV too high (12%). On SiC those of a C adatom over a second-layer C, which may not be the measured centre, were 2.01 eV too high (62%). Against 46 measured levels of main-group defects in bulk crystals, placed in the middle of such stacks' channels, HSE06 gave a value for 43, and was 0.13 eV off on average (7% of the gap). That missed our marks, but beat predicting no change between like cases. Against 24 measured levels of transition metals placed likewise, HSE06 was 0.18 eV off on average (13% of the gap). That passed our check. Against 9 measured levels in insulators, which are less surely assigned, HSE06 gave a value for 7, and was 0.54 eV off on average (8% of the insulator's calculated gap), mostly too low. That missed our marks, but beat predicting no change between like cases. Against 36 measured valence offsets at insulators, HSE06 was 0.73 eV off on average (36% of their size), mostly too low. That missed our marks, but beat predicting no change between like cases. HSE06's isotropic hyperfine couplings were a median of 22% from 9 measured ones. That missed our marks, but beat predicting no change between like cases. This stack's HSE06 barrier for holes from GaSb into amorphous Al₂O₃, as a mean over its interfaces, is 0.21 eV (7%) over the median of 2 laboratories' measurements. A 4×4 k-mesh moved r²SCAN's formation energies of seven defects by up to 0.03 eV (about 1%) in a stack on Si that is 12 Å wide, and a Si vacancy's by 0.18 eV (about 5%) in one of 11 Å. The search for forms had one round unless the method says two, and it can miss a lower one, above all in a glass. After one round, a harder search put some charge over 0.1 eV lower in r²SCAN in 18 of 70 random defects, by 0.55 eV on average (19% of those formation energies) and up to 1.3. After two, a third round did so in 8 of 50 others, by 0.47 eV on average (23% of those formation energies) and up to 1.0. A state with fewer than two unpaired electrons had our DFT code's light search for lower electronic states, and its standard one lowered none of 180 such states. In 139 defects, VASP's r²SCAN levels on the same structures differed by 0.02 eV on average (0.8% of the first layer's HSE06 gap). In 73 cases drawn at random, a wider search from another seed found a passivated form over 0.1 eV lower in r²SCAN for 21, by up to 3.44 eV (74% of its binding energy). In 69 cases, VASP's r²SCAN binding energy on the same structures differed by 0.03 eV on average (0.5%).", "notes": ["The passivated site is the clean stack's own, which was built round this H.", "In each charge the search preferred forms in which the passivant stays as a cap on that atom. One with other bonds can be lower.", "The lone interstitial: In HSE06's charge +1 it brings the new bonds Sb46–H257 and Ga54–H257. In HSE06's charge −1 it brings the new bond Ga53–H257.", "With the passivant: No other charge was run, as no form had an orbital at the defect that could take one in that range. This cell can't show a shallow level.", "With the passivant: The defect may have further levels in its own layer's wider gap, since a charge whose orbital lies in the bands of GaSb can't be kept on it here."], "conventions": "Edges, levels and orbitals count from each functional's own valence edge of GaSb, where that layer comes nearest to the bare defect, though a lone interstitial inside that layer counts from the edge at its own place. A built-in field makes that edge vary with depth, which moves any energy that changes the charge. A binding energy is what it takes to remove the passivant, and a reaction energy is negative where passivation gives energy off. An energy at an edge or at mid-gap has the Fermi level there in GaSb, and each defect in its lowest held charge. Atoms keep their numbers in the clean stack, added ones follow those, and z runs across the layers. Each near atom is at its periodic image nearest the defect, so a bond may cross the cell's edge. An IAO charge is an atom's charge in our DFT code's intrinsic atomic orbitals.", "band_edges_eV": {"HSE06": {"GaSb": {"valence": 0.0, "conduction": 0.56}, "amorphous Al₂O₃": {"valence": -3.08, "conduction": 2.36}}, "HISS": {"GaSb": {"valence": 0.0, "conduction": 0.87}, "amorphous Al₂O₃": {"valence": -3.63, "conduction": 2.88}}, "TASK": {"GaSb": {"valence": 0.0, "conduction": 0.65}, "amorphous Al₂O₃": {"valence": -2.67, "conduction": 3.45}}, "r²SCAN": {"GaSb": {"valence": 0.0, "conduction": 0.21}, "amorphous Al₂O₃": {"valence": -2.42, "conduction": 1.96}}}, "binding_energy_eV": {"against a free H atom": {"with both in charge 0": {"HSE06": 2.9, "HISS": 3.04, "r²SCAN": 2.94}, "at the valence edge": {"HSE06": 2.45, "HISS": 2.38, "r²SCAN": 2.81}, "at mid-gap": {"HSE06": 2.73, "HISS": 2.82, "r²SCAN": 2.91}, "at the conduction edge": {"HSE06": 2.63, "HISS": 2.63, "r²SCAN": 2.85}}, "against interstitial H, as found at one place 7.5 Å into the GaSb": {"at the valence edge, where HSE06 gives that the charge +1": {"HSE06": 1.28, "r²SCAN": 1.72}, "at mid-gap, where HSE06 gives that the charge −1": {"HSE06": 1.81, "r²SCAN": 1.88}, "at the conduction edge, where HSE06 gives that the charge −1": {"HSE06": 1.43, "r²SCAN": 1.72}}}, "reaction_energy_at_mid-gap_eV": {"exchanging atoms with H₂ molecules": {"HSE06": -0.46, "HISS": -0.56, "r²SCAN": -0.58}}, "effect on the gap of GaSb": {"bare, it has a deep level in the gap; with the passivant, it is neutral across the gap": ["HSE06", "HISS", "r²SCAN"]}, "lowest_held_charges_as_the_Fermi_level_rises_through_that_gap": {"bare": {"HSE06": ["+1", "−1"], "HISS": ["+1", "−1"], "TASK": ["+1", "0", "−1"], "r²SCAN": ["+1", "−1"]}, "passivated": {"HSE06": ["0"], "HISS": ["0"], "r²SCAN": ["0"]}}, "charge_transition_levels_eV": {"bare": {"+1/0, which are never the lowest together in HSE06": {"HSE06": 0.45, "HISS": 0.65, "TASK": 0.34, "r²SCAN": 0.13}, "+1/−1": {"HSE06": 0.37, "HISS": 0.56, "TASK": 0.35, "r²SCAN": 0.13}, "0/−1, which are never the lowest together in HSE06": {"HSE06": 0.28, "HISS": 0.46, "TASK": 0.36, "r²SCAN": 0.12}}, "passivated": "No deep level was found."}, "agreement_of_the_functionals": {"spread_of_the_binding_energy_at_mid-gap": "0.18 eV, or 7% of HSE06's binding energy", "all_give_the_reaction_with_the_elements_one_sign": true, "all_give_one_effect_on_the_gap": true}, "bare_at_mid-gap_in_HSE06": [{"charge": "+1", "net_spin_moment_mu_B": 0, "atoms": [{"atom": "Ga82", "bonds_angstrom": {"O89": 1.783, "Sb73": 2.618, "Sb74": 2.623}, "bond_angles_degrees": [117.1, 117.9, 119.8], "iao_charge": 0.49, "iao_charge_in_the_clean_stack": 0.35}, {"atom": "Ga87", "bonds_angstrom": {"O90": 1.941, "O99": 1.957, "Sb77": 2.661, "Sb76": 2.707}, "bond_angles_degrees": [94.3, 95.0, 98.7, 102.4, 132.6, 141.0], "iao_charge": 0.56, "iao_charge_in_the_clean_stack": 0.59}, {"atom": "O208", "bonds_angstrom": {"Al182": 1.712, "Al119": 1.752}, "bond_angles_degrees": [127.4], "iao_charge": -0.93, "iao_charge_in_the_clean_stack": -0.88}, {"atom": "O89", "bonds_angstrom": {"Ga82": 1.783, "Ga81": 1.825}, "bond_angles_degrees": [121.2], "iao_charge": -0.78, "iao_charge_in_the_clean_stack": -0.77}, {"atom": "Al173", "bonds_angstrom": {"O197": 1.815, "O155": 1.868, "O220": 1.871, "O150": 1.895, "O93": 1.941}, "iao_charge": 1.33, "iao_charge_in_the_clean_stack": 1.29}], "broken_bonds_angstrom": {"Ga87–O208": 2.73, "O89–Al173": 2.85}, "largest_move_of_a_host_atom_angstrom": {"within 5 Å": 0.64, "beyond": 0.23}, "included_correction_for_periodic_images_eV": 0.06}], "passivated_in_HSE06": [{"charge": "0", "net_spin_moment_mu_B": 0, "atoms": [{"atom": "Ga82", "bonds_angstrom": {"H94": 1.54, "O89": 1.862, "Sb74": 2.723, "Sb73": 2.77}, "bond_angles_degrees": [101.8, 107.5, 107.8, 108.9, 114.5, 115.9], "iao_charge": 0.35, "iao_charge_in_the_clean_stack": 0.35}, {"atom": "H94", "bonds_angstrom": {"Ga82": 1.54}, "iao_charge": -0.13, "iao_charge_in_the_clean_stack": -0.13}], "distances_across_the_defect_angstrom": {"Ga82–H94": 1.54}, "largest_move_of_a_host_atom_angstrom": {"within 5 Å": 0.0, "beyond": 0.01}, "included_correction_for_periodic_images_eV": 0.0, "near_atoms_angstrom": {"Ga82": [-0.38, -0.35, -0.57], "H94": [0.38, 0.35, 0.57], "O89": [-1.65, -1.5, 0.16], "O115": [1.78, 0.99, 2.23], "Sb74": [1.49, -1.52, -2.18], "Al119": [2.6, 1.46, 0.69], "Sb73": [-1.41, 1.6, -2.24], "O193": [-1.87, 1.42, 2.07], "O190": [3.18, 0.05, -0.08], "O208": [1.63, 2.76, -0.1], "O155": [-1.29, -1.11, 2.98], "Al213": [1.96, -0.75, 2.76], "O134": [1.26, -2.39, 2.49], "Al173": [-2.7, -1.86, 1.94], "Ga81": [-2.74, -2.53, -0.9], "Al205": [0.88, 2.18, 3.15], "Al202": [-1.65, 0.49, 3.55], "O140": [-0.07, 3.34, 2.16], "Al182": [0.6, 3.96, 0.61]}}], "hydrogen's_vibrations_in_r²SCAN": {"charge": "0", "stretches_with_only_that_bond's_atoms_moving_per_cm": [{"bond": "Ga82–H94", "length_angstrom": 1.534, "with_H": {"harmonic": 2089, "anharmonic_fundamental": 2048}, "with_D": {"harmonic": 1488, "anharmonic_fundamental": 1467}}], "harmonic_modes_of_its_H_with_all_other_atoms_held_per_cm": [479, 613, 2078], "their_zero_point_energy_eV": {"H": 0.196, "D": 0.139}}, "run_times": ["r²SCAN relaxation in our DFT code, 36 runs (255 to 257 atoms): 137 to 1,474 s each on 16 vCPUs (AMD EPYC, Intel Xeon).", "search of the defect's forms with the learned potential PET-MAD, 4 runs (255 to 257 atoms): 180 to 378 s each on 16 vCPUs (AMD EPYC).", "r²SCAN single point with a search for lower states in our DFT code, 8 runs (255 to 257 atoms): 99 to 376 s each on 32 vCPUs (AMD EPYC, Intel Xeon).", "r²SCAN rough single points on the proposed forms in our DFT code, 7 runs (255 to 257 atoms): 70 to 891 s each on 16 vCPUs (AMD EPYC, Intel Xeon).", "HSE06 relaxation in our DFT code, 5 runs (255 to 256 atoms): 308 to 1,240 s each on 32 vCPUs (AMD EPYC, Intel Xeon).", "HSE06 single point with a search for lower states in our DFT code (256 atoms): 52 s on one H200.", "HSE06 single point with a search for lower states in our DFT code, 4 runs (255 to 256 atoms): 1,160 to 3,912 s each on 32 vCPUs (AMD EPYC, Intel Xeon).", "HISS single point with a search for lower states in our DFT code, 4 runs (255 to 256 atoms): 67 to 94 s each on one H100.", "HISS single point with a search for lower states in our DFT code (256 atoms): 76 s on one H200.", "TASK single point with a search for lower states in our DFT code, 3 runs (255 atoms): 19 to 22 s each on one H100.", "TASK single point with a search for lower states in our DFT code (256 atoms): 14 s on one H200.", "r²SCAN relaxation in our DFT code, 7 runs (256 to 257 atoms): 14 to 31 s each on one H100.", "relaxations with a learned potential, and not DFT, 7 runs (256 to 257 atoms): 4 to 10 s each on one shared H100.", "r²SCAN displacements of hydrogen in our DFT code (256 atoms): 1,572 s on 16 vCPUs (Intel Xeon).", "HSE06 relaxation in our DFT code, 6 runs (257 atoms): 19 to 98 s each on one H100.", "HSE06 single point with a search for lower states in our DFT code, 3 runs (257 atoms): 50 to 69 s each on one H100."]}